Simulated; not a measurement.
{"formula": "LiLaW2O8", "space_group": "P-1", "property": "refractive index and optical absorption", "method": {"name": "r²SCAN by independent particles, moved to HSE06's gap, without excitons, local fields, phonons or spin–orbit coupling", "program": "dft", "known_error": "In our tests on 54 crystals with direct gaps over 1.2 eV, it missed the refractive index measured below the gap by 3% on average, while Abbe numbers were about a quarter too high, and absorption near the edge was often only half the measured."}, "notes": ["If p, d or f levels of W form a band edge, spin–orbit coupling mixes them, which can brighten a weak or forbidden transition, though not one that parity forbids. r²SCAN misplaces the f levels of La, so the transitions from or to them are unreliable.", "The onsets share the error of HSE06's gap. In our tests on 35 oxides of early transition metals to which it gave over 4 eV, HSE06's gap was always wider than the measured one, mostly an edge of absorption, by 1.0 eV on average.", "Coordinates of k are in the reciprocal axes of the conventional cell.", "The remaining notes are on the crystal's structure and ground state.", "In a wide-gap oxide of Ti, V, Nb, Ta, Mo or W, the gap in r²SCAN is typically 0 to 15% below the measured edge of absorption, by our tests."], "structure": {"cell": {"a": 7.134, "b": 7.401, "c": 7.599, "alpha": 114.19, "beta": 115.54, "gamma": 91.03}, "sites": [["Li", "2i", 0.2549, 0.1711, 0.0014], ["La", "2i", 0.1834, 0.7868, 0.4579], ["W", "2i", 0.2554, 0.7931, 0.0237], ["W", "2i", 0.3575, 0.4014, 0.7175], ["O", "2i", 0.0385, 0.802, 0.0847], ["O", "2i", 0.1404, 0.493, 0.8049], ["O", "2i", 0.1823, 0.1487, 0.5711], ["O", "2i", 0.1808, 0.8658, 0.8102], ["O", "2i", 0.2945, 0.4875, 0.5204], ["O", "2i", 0.3854, 0.6691, 0.2534], ["O", "2i", 0.4417, 0.0305, 0.2446], ["O", "2i", 0.485, 0.3277, 0.013]], "relaxed_in": "r²SCAN", "starting_structure": "a calculated one from the Materials Project"}, "values": {"refractive_index_at_long_wavelengths": 2.04, "electronic_permittivity": 4.15, "refractive_index_at_589_nm": 2.08, "refractive_index_at_589_nm_by_polarisation": {"at 45° from a": 2.04, "at 21° from c": 2.08, "at 46° from a": 2.13}, "birefringence_at_long_wavelengths": 0.076, "birefringence_at_589_nm": 0.085, "abbe_number": 31, "onset_of_direct_absorption_at_1_per_μm_eV": 5.16, "onset_above_band_gap_eV": 0.1, "onset_of_direct_absorption_at_10_per_μm_eV": 5.5, "direct_absorption_at_589_nm_per_μm": 0, "efficiency_of_an_ideal_solar_cell_0.5_μm_thick_by_direct_absorption_percent": 0.0}, "ground_state": {"method": "r²SCAN", "program": "dft", "energy_above_hull_meV_per_atom": 0, "magnetic_order": "none"}, "notes_on_the_results": {"notes": ["Every transition is moved up by 1.09 eV, which makes the least direct gap 5.14 eV, as in HSE06. The band gap in HSE06 is 5.06 eV, and without phonons nothing is absorbed between the two.", "The transition across r²SCAN's least direct gap, at a point near k = (0.31, −0.18, 0.32), is weak: its Kane energy 2|p|²/m is 0.02 eV, as a mean over polarisations. The first transition at that point whose mean Kane energy is 1 eV or more lies 1.31 eV higher.", "The polarisations' onsets lie close together: their spread, from where one reaches 1 per μm to where all do, is 0.07 eV.", "Up to 12 eV, the mean ε₂, smoothed by 0.1 eV, has peaks of 7.6 at 6.7 eV and 4.9 at 11.1 eV."]}, "run_times": {"this_property": ["HSE06 single point with band energies (24 atoms, 3×3×3 k-mesh, bands at 12 k-points): 22 s on 16 vCPUs (AMD EPYC).", "r²SCAN single point with independent-particle optics (24 atoms, 4×4×4 k-mesh, 204 bands, k·p interpolation between the k-points): 25 s on 16 vCPUs (AMD EPYC).", "r²SCAN single point with independent-particle optics (24 atoms, 4×4×4 k-mesh, 1 k-point for the optics, 85 empty bands): 13 s on 16 vCPUs (AMD EPYC).", "Together these used 16 vCPU-minutes."]}}